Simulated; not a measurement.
{"formula": "SrCaCuS3", "space_group": "Cmcm", "property": "magnetic ground state among collinear orders", "method": {"name": "r²SCAN", "program": "dft", "known_error": "On metals with no moment on V to Ni or in an f shell in our tests, it told rightly whether a magnet has a net moment or is an antiferromagnet in 4 of 7, gave moments to 7 of 18 that have no magnetic order, and made weak magnets' moments several times too large. Its competing phases and elements may have used any of our builds. Put on one zero, their energies agreed within 0.13 meV per atom in nine of ten, but about one magnetic run in fifty ended in another state."}, "notes": ["The moments are spins alone, and a site's is that within a sphere whose radius is about 0.4 of its atom's shortest bond.", "A label such as S1 counts that element's sites, in the structure's order.", "r²SCAN can give a metal moments that are too large, or that the real one lacks, and can choose the wrong order."], "caution": "Some of these results are doubtful; see the notes after them.", "structure": {"cell": {"a": 3.978, "b": 13.066, "c": 10.45}, "sites": [["Sr", "4c", 0, 0.2501, 0.25], ["Ca", "4a", 0, 0, 0], ["Cu", "4c", 0, 0.5232, 0.25], ["S", "4c", 0, 0.9243, 0.25], ["S", "8f", 0, 0.3631, 0.5846]], "relaxed_in": "r²SCAN", "starting_structure": "a calculated one from the Alexandria database"}, "values": {"magnetic_order": "antiferromagnetic", "kind_of_order_is_decided_in_this_method": false, "net_moment_μB_per_formula_unit": 0.0, "site_moments_μB": {"Cu": [0.3, -0.3], "S1": [0.06, -0.06], "S2": [0.12, -0.12]}, "list_of_orders": [{"order": "the ground state's order (spins opposed in none of the Cu–Cu pairs at 3.97 Å, half at 5.27 Å and none at 6.82 Å)", "energy_meV_per_magnetic_atom": -0.8}, {"order": "parallel spins", "energy_meV_per_magnetic_atom": 0}, {"order": "spins opposed in none of the Cu–Cu pairs at 3.97 Å, none at 5.27 Å and all at 6.82 Å", "energy_meV_per_magnetic_atom": 1.4}, {"order": "spins opposed in none of the Cu–Cu pairs at 3.97 Å, half at 5.27 Å and all at 6.82 Å", "energy_meV_per_magnetic_atom": 5.8}, {"order": "spins opposed in all of the Cu–Cu pairs at 3.97 Å, all at 5.27 Å and half at 6.82 Å", "energy_meV_per_magnetic_atom": 8.6}]}, "ground_state": {"method": "r²SCAN", "program": "dft", "energy_above_hull_meV_per_atom": 108}, "notes_on_the_results": {"notes": ["By their coarse meshes of k-points, the list's energies can be several meV off.", "The magnetic order is undecided, since the lowest states are too close to rank with confidence. One of them has a net moment of 0.9 μB per formula unit, and the values are for another. Spins are parallel out to 3.98 Å, and opposed in half of the Cu–Cu pairs at 5.26 Å and in half at 6.60 Å. The spins form (001) layers 5.2 Å apart, two up and two down.", "This is the lowest state found from 11 collinear starts. The list's distances and energies, per Cu, are from rougher runs with fewer k-points, on the structure relaxed from parallel spins. With the two compared states relaxed and with the full k-points, this state lies 2.0 meV per Cu below parallel spins. The list leaves out further states, from +9.0 up.", "In its magnetic order, a distortion strains the crystal by up to 0.4% and shifts atoms by up to 0.02 Å, which is averaged out in the structure that is given."]}}